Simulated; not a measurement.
{"material": "amorphous Y₅₂La₄₈ oxide", "family": "amorphous high-κ oxides", "design": {"base": "Y", "second": "La", "second_percent": 48, "third": null, "third_percent": 0, "fourth": null, "fourth_percent": 0, "nitrogen": 0}, "nominal_atomic_percent": {"La": 19.2, "O": 60.0, "Y": 20.8}, "method": "One cell of this glass, which learned potentials quenched from the melt and DFT then relaxed. One cell's values scatter about the glass's. Springs kept the hot anions from pairing. So fast a quench leaves more disorder than a real glass has, and the composition may really crystallise or unmix. VASP then calculated the cells in r²SCAN+rVV10 at one k-point, without spin. A cell counts as relaxed if no force is over 0.15 eV/Å. A learned potential proposes how the ions follow a strain or a field, and directions in which it slides are pinned. That can leave one cell's modulus a fifth too high. The moduli are Voigt's averages, an upper bound. Neighbours are counted within 1.32 times the cation's usual distance to its three nearest anions, and their means are over the cations. The mean bond length averages each kind of bond's median. The formation energy is from the elements' crystals and molecules, whose runs had their own cutoff and k-meshes, with no correction. The electrons' responses are plain r²SCAN's. The spectrum is of independent electrons on a finer mesh, with the empty bands raised by HSE06's shift. Tauc's line is fitted where α is 30,000 to 200,000 per cm, and no gap is given where it ends well below the cells' lowest transitions. The index is at 633 nm, from ε∞ in a finite field, with that spectrum's dispersion.", "check_against_measurements": {"summary": "Against measurements on dense films and bulk glasses of oxides and oxynitrides, this method's mean error, and its root-mean-square error in a change, were: density 1% low and 5% (45 cases); Young's modulus 18% low and 21% (29 cases); index 1% high and 3% (34 cases); dielectric constant κ 3% low and 37% (76 cases); Tauc gap 13% low and 23% (31 cases, and 1 with no value). Over amorphous materials of all sorts, they were 1% high and 2% for 50 bond lengths, and 1% high and 13% for 53 coordination numbers. No formation energy or thermal conductivity was compared.", "properties": {"density": {"bar": "met", "least_change_taken_as_resolved": "12%"}, "Young's modulus": {"bar": "missed, with an error in a change of 21% (23% among films), against a bar of 11% and 64% for predicting no change", "least_change_taken_as_resolved": "26%"}, "refractive index": {"bar": "missed, with an error in a change of 4.1% among films, against a bar of 3.5% and 19% for predicting no change", "least_change_taken_as_resolved": "7%"}, "dielectric constant κ": {"bar": "missed, with an error in a change of 37% (45% among films), against a bar of 15% and 90% for predicting no change", "least_change_taken_as_resolved": "57%"}, "Tauc gap": {"bar": "missed, with an error in a change of 23%, against a bar of 9% and 39% for predicting no change", "least_change_taken_as_resolved": "26%"}, "mean bond length": {"bar": "missed, with an error in a change of 2.7% among films, against a bar of 2% and 22% for predicting no change", "least_change_taken_as_resolved": "4%"}, "mean coordination number": {"bar": "missed, with an error in a change of 13% (15% among films), against a bar of 10% and 69% for predicting no change", "least_change_taken_as_resolved": "17%"}}}, "known_limit": "In the comparison with measurements, five of nine films with much La or Zr had a calculated κ of 1.6 to 1.8 times the measured one, though two of LaLuO₃ had a third too little. So a rise in κ that comes from adding either may not be real.", "atoms_in_the_cell": {"La": 19, "O": 60, "Y": 21}, "density_g_per_cm3": 5.619, "youngs_modulus_gpa": 101.169, "mean_coordination": 6.1, "mean_bond_length_angstrom": 2.366, "formation_energy_ev_per_atom": -3.741, "bulk_modulus_gpa": 100.909, "shear_modulus_gpa": 37.951, "failures": [], "structure_from_the_learned_potential": {"cubic_cell_side_angstrom": 11.733, "positions_angstrom": {"La": [[7.009, 0.644, 1.035], [4.118, 5.235, 8.475], [9.477, 4.832, 7.598], [9.999, 3.268, 1.291], [0.792, 6.929, 9.062], [7.436, 2.807, 3.939], [9.902, 8.674, 6.95], [1.468, 9.465, 4.063], [10.014, 11.237, 3.592], [3.496, 6.774, 11.68], [7.148, 6.164, 1.275], [3.204, 0.647, 7.351], [4.302, 3.278, 1.955], [4.366, 9.796, 1.022], [7.349, 11.03, 6.373], [9.581, 5.98, 4.059], [4.201, 8.8, 6.427], [6.211, 10.623, 9.659], [0.501, 2.833, 4.487]], "O": [[8.156, 7.35, 2.881], [8.758, 6.803, 6.158], [2.402, 5.329, 10.076], [1.451, 11.132, 8.443], [2.178, 2.27, 9.523], [1.391, 1.845, 6.484], [0.216, 1.904, 0.365], [7.763, 9.127, 8.789], [11.42, 4.312, 6.168], [2.15, 11.023, 11.534], [5.087, 11.692, 11.395], [5.595, 10.332, 4.964], [2.941, 2.223, 0.469], [9.593, 11.144, 7.526], [5.214, 3.079, 9.03], [11.575, 5.037, 0.456], [7.907, 4.17, 5.854], [10.864, 1.092, 4.872], [2.72, 1.991, 3.421], [11.386, 10.093, 5.398], [5.122, 7.505, 1.847], [5.543, 5.733, 10.797], [0.272, 10.772, 2.342], [11.275, 4.791, 9.269], [11.121, 10.535, 10.814], [8.334, 4.509, 2.622], [5.897, 2.709, 0.094], [11.133, 1.554, 8.645], [8.233, 11.452, 10.78], [8.827, 1.423, 2.387], [2.643, 7.975, 8.109], [8.276, 2.954, 8.709], [8.486, 9.849, 4.711], [5.38, 7.143, 7.693], [10.654, 7.983, 0.369], [5.689, 1.548, 2.858], [11.132, 4.267, 3.054], [2.689, 4.969, 1.186], [2.112, 7.851, 1.948], [4.66, 1.759, 5.868], [6.398, 10.321, 1.934], [5.226, 4.42, 6.584], [8.063, 7.433, 11.264], [2.729, 7.684, 5.002], [1.804, 8.183, 10.822], [8.624, 4.579, 11.566], [6.848, 0.635, 8.278], [5.059, 4.619, 3.723], [11.627, 7.246, 6.981], [2.225, 5.007, 4.022], [7.615, 1.323, 5.637], [10.244, 7.708, 9.289], [11.69, 7.004, 3.949], [7.439, 5.558, 8.594], [2.821, 10.905, 5.561], [2.403, 4.648, 6.964], [3.138, 10.882, 2.639], [5.595, 7.438, 4.809], [4.765, 8.753, 10.552], [4.379, 10.542, 8.191]], "Y": [[0.888, 5.891, 2.279], [9.016, 0.91, 9.038], [6.64, 6.067, 6.218], [10.057, 6.175, 10.993], [2.805, 9.627, 9.512], [11.579, 0.103, 6.783], [6.804, 8.921, 3.601], [1.797, 0.643, 1.633], [1.173, 6.163, 5.665], [6.95, 3.989, 10.23], [0.582, 9.308, 0.55], [3.988, 6.604, 3.521], [0.621, 0.496, 10.237], [6.627, 7.34, 9.551], [1.47, 3.754, 11.361], [9.372, 9.268, 10.616], [4.26, 1.813, 10.569], [3.688, 3.681, 5.284], [6.564, 2.638, 7.185], [4.314, 0.256, 4.141], [0.796, 3.331, 8.018]]}}, "structure_relaxed_by_dft": {"cubic_cell_side_angstrom": 11.733, "positions_angstrom": {"La": [[6.996, 0.635, 1.051], [4.121, 5.278, 8.458], [9.468, 4.819, 7.588], [10.001, 3.271, 1.294], [0.796, 6.933, 9.055], [7.401, 2.813, 3.942], [9.903, 8.684, 6.918], [1.453, 9.472, 4.072], [9.999, 11.269, 3.643], [3.505, 6.76, 11.651], [7.154, 6.158, 1.276], [3.204, 0.641, 7.365], [4.275, 3.264, 1.97], [4.347, 9.787, 1.048], [7.337, 11.034, 6.404], [9.588, 5.982, 4.062], [4.202, 8.798, 6.421], [6.226, 10.613, 9.692], [0.522, 2.864, 4.496]], "O": [[8.155, 7.346, 2.887], [8.743, 6.8, 6.155], [2.388, 5.289, 10.053], [1.46, 11.129, 8.462], [2.17, 2.242, 9.518], [1.426, 1.888, 6.49], [0.209, 1.905, 0.377], [7.781, 9.145, 8.788], [11.414, 4.357, 6.158], [2.142, 11.018, 11.549], [5.075, 11.683, 11.408], [5.598, 10.327, 4.985], [2.932, 2.204, 0.46], [9.608, 11.15, 7.533], [5.194, 3.092, 9.033], [11.571, 5.036, 0.442], [7.889, 4.162, 5.848], [10.898, 1.116, 4.905], [2.711, 1.99, 3.418], [11.376, 10.114, 5.407], [5.111, 7.452, 1.803], [5.546, 5.743, 10.761], [0.245, 10.775, 2.346], [11.268, 4.791, 9.259], [11.128, 10.531, 10.799], [8.342, 4.511, 2.626], [5.882, 2.71, 0.103], [11.141, 1.571, 8.645], [8.232, 11.459, 10.802], [8.812, 1.427, 2.407], [2.713, 7.924, 8.15], [8.276, 2.947, 8.708], [8.494, 9.827, 4.75], [5.432, 7.164, 7.663], [10.688, 7.956, 0.327], [5.667, 1.536, 2.867], [11.152, 4.279, 3.036], [2.682, 4.964, 1.181], [2.147, 7.859, 1.941], [4.662, 1.761, 5.874], [6.38, 10.324, 1.972], [5.215, 4.425, 6.586], [8.075, 7.435, 11.258], [2.73, 7.684, 4.987], [1.796, 8.192, 10.816], [8.618, 4.565, 11.556], [6.848, 0.643, 8.309], [5.071, 4.615, 3.732], [11.684, 7.321, 6.965], [2.228, 5.006, 4.016], [7.605, 1.321, 5.647], [10.23, 7.683, 9.261], [11.695, 7.021, 3.928], [7.441, 5.535, 8.6], [2.813, 10.895, 5.581], [2.393, 4.683, 6.956], [3.12, 10.885, 2.657], [5.582, 7.443, 4.78], [4.769, 8.763, 10.57], [4.401, 10.536, 8.194]], "Y": [[0.881, 5.905, 2.251], [9.022, 0.905, 9.046], [6.631, 6.061, 6.17], [10.05, 6.152, 10.963], [2.83, 9.621, 9.521], [11.602, 0.114, 6.794], [6.822, 8.925, 3.622], [1.781, 0.644, 1.644], [1.169, 6.182, 5.65], [6.941, 3.985, 10.225], [0.584, 9.313, 0.549], [3.975, 6.6, 3.496], [0.623, 0.502, 10.239], [6.665, 7.335, 9.527], [1.468, 3.746, 11.366], [9.388, 9.251, 10.597], [4.266, 1.809, 10.573], [3.676, 3.678, 5.304], [6.551, 2.636, 7.196], [4.323, 0.242, 4.157], [0.816, 3.351, 8.036]]}}, "run_times": ["melt and quench on the learned potential PET-MAD-S 1.6 (with VASP's single points, to correct its pressure), 5 runs (100 atoms): 6,234 to 11,310 s each on 4 vCPUs (AMD EPYC).", "r²SCAN+rVV10 relaxation in VASP, 5 runs (100 atoms): 369 to 3,017 s each on 16 vCPUs (AMD EPYC, Intel Xeon).", "r²SCAN response to a field in VASP, 3 runs (100 atoms): 2,576 to 6,967 s each on 16 vCPUs (AMD EPYC, Intel Xeon).", "r²SCAN+rVV10 force constants in VASP, 3 runs (100 atoms): 806 to 1,224 s each on 16 vCPUs (AMD EPYC).", "r²SCAN+rVV10 elastic constants in VASP, 5 runs (100 atoms): 1,011 to 5,429 s each on 16 vCPUs (AMD EPYC, Intel Xeon).", "HSE06 levels in VASP, 3 runs (100 atoms): 414 to 664 s each on 16 vCPUs (AMD EPYC, Intel Xeon).", "r²SCAN optical spectrum in VASP, 3 runs (100 atoms): 1,437 to 1,788 s each on 16 vCPUs (AMD EPYC, Intel Xeon).", "melt and quench on the learned potential PET-MAD-S 1.6 (with VASP's single points, to correct its pressure), with no result as it passed its time limit: 39,604 s on 4 vCPUs (AMD EPYC)."]}